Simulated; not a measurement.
{"formula": "Cu3POSe3", "space_group": "Cm", "property": "Seebeck coefficient against doping and temperature", "of": {"carriers": "electrons"}, "method": {"name": "Boltzmann equation at a constant relaxation time, on HSE06's bands with spin–orbit coupling, as our own script fitted them to its levels and r²SCAN's", "program": "The DFT code and BoltzTraP2 26.3.1", "known_error": "In our tests on 16 doped crystals with gaps under 1 eV in r²SCAN, it missed 66 measured coefficients by 20 μV/K in the median, and nine in ten by under 70."}, "notes": ["Each mass is that of one parabolic band with as many electrons and the same conductivity or Seebeck coefficient.", "The values without an axis are for grains of all orientations side by side. In so low a symmetry the axes are the conductivity's principal ones, which are found anew at each doping and temperature.", "While one sign of carrier conducts, the coefficient depends on how the relaxation time changes with energy, and not on its length. The second set of values has scattering in proportion to the density of states, which in doped crystals missed measurements by more, nearly always falling short, and sometimes had the wrong sign.", "Doping only moves the Fermi level in the static crystal's bands, which is crude at 10²¹ per cm³. Phonon drag and polarons are left out, and whether the crystal can be so doped or so heated isn't calculated.", "The remaining notes are on the crystal's structure and ground state.", "r²SCAN binds monovalent Cu in oxides too weakly against divalent Cu and the metal, by about 0.1 eV for each Cu atom in our test against measurement. So it makes Cu₂O unstable against CuO and Cu, though the real one is stable.", "r²SCAN puts Cu's and Ag's filled d levels too high, so such a compound's gap is typically 0.6 to 1.1 eV too narrow, and can close."], "values": {"net_doping_per_cm3": [1e+18, 1e+19, 1e+20, 1e+21], "seebeck_coefficient_microvolt_per_K": {"300 K": [-336, -157, -83, -39], "600 K": [-470, -284, -160, -72], "900 K": [-579, -387, -224, -100]}, "seebeck_coefficient_with_scattering_by_density_of_states_microvolt_per_K": {"300 K": [-284, -106, 22, -6], "600 K": [-372, -180, -24, -12], "900 K": [-444, -249, -77, -15]}, "seebeck_coefficient_by_axis_microvolt_per_K": {"best conducting": {"300 K": [-340, -161, -92, -43], "600 K": [-483, -297, -172, -80], "900 K": [-596, -403, -238, -108]}, "second": {"300 K": [-338, -159, -77, -19], "600 K": [-464, -276, -143, -38], "900 K": [-556, -362, -194, -57]}, "third": {"300 K": [-324, -141, -52, -53], "600 K": [-436, -248, -136, -93], "900 K": [-552, -361, -215, -119]}}, "conductivity_over_relaxation_time_1e18_per_ohm_m_s": {"300 K": [0.1, 0.99, 7.8, 47], "600 K": [0.088, 0.85, 7.0, 44], "900 K": [0.069, 0.68, 6.0, 41]}, "conductivity_over_relaxation_time_by_axis_1e18_per_ohm_m_s": {"best conducting": {"300 K": [0.16, 1.6, 14, 95], "600 K": [0.15, 1.4, 13, 91], "900 K": [0.12, 1.2, 11, 86]}, "second": {"300 K": [0.092, 0.9, 7.1, 31], "600 K": [0.078, 0.76, 6.0, 27], "900 K": [0.057, 0.56, 4.7, 24]}, "third": {"300 K": [0.052, 0.48, 2.3, 14], "600 K": [0.037, 0.34, 2.2, 14], "900 K": [0.025, 0.24, 1.9, 14]}}, "undoped_seebeck_coefficient_microvolt_per_K": {"600 K": -419, "900 K": -260}, "undoped_seebeck_coefficient_with_scattering_by_density_of_states_microvolt_per_K": {"600 K": -826, "900 K": -481}, "undoped_seebeck_coefficient_by_axis_microvolt_per_K": {"best conducting": {"600 K": -445, "900 K": -299}, "second": {"600 K": -762, "900 K": -515}, "third": {"600 K": 86, "900 K": 176}}, "undoped_conductivity_over_relaxation_time_1e18_per_ohm_m_s": {"600 K": 1.4e-05, "900 K": 0.0016}, "undoped_conductivity_over_relaxation_time_by_axis_1e18_per_ohm_m_s": {"best conducting": {"600 K": 2.3e-05, "900 K": 0.0029}, "second": {"600 K": 1e-05, "900 K": 0.0011}, "third": {"600 K": 8.1e-06, "900 K": 0.00092}}, "undoped_carriers_of_each_sign_per_cm3": {"600 K": 100000000000000.0, "900 K": 1.5e+16}, "fermi_level_above_the_conduction_band_bottom_eV": {"300 K": [-0.03, 0.04, 0.2, 0.41], "600 K": [-0.14, -0.01, 0.16, 0.39], "900 K": [-0.28, -0.1, 0.1, 0.37]}, "conductivity_mass_in_electron_masses": {"300 K": [0.28, 0.28, 0.36, 0.6], "600 K": [0.32, 0.33, 0.4, 0.64], "900 K": [0.41, 0.42, 0.47, 0.69]}, "seebeck_mass_in_electron_masses": {"300 K": [0.29, 0.3, 0.63, 1.3], "600 K": [0.42, 0.45, 0.72, 1.2], "900 K": [0.65, 0.67, 0.85, 1.2]}, "highest_power_factor_over_relaxation_time_1e10_W_per_m_K2_s": {"300 K": 8.8, "600 K": 27, "900 K": 44}, "doping_at_that_power_factor_per_cm3": {"300 K": 4e+20, "600 K": 5e+20, "900 K": 5e+20}, "seebeck_coefficient_at_that_power_factor_microvolt_per_K": {"300 K": -64, "600 K": -103, "900 K": -132}, "with_a_coefficient_of_at_least_100_microvolt_per_K": {"highest_power_factor_over_relaxation_time_1e10_W_per_m_K2_s": {"300 K": 2.7}, "doping_at_that_power_factor_per_cm3": {"300 K": 3e+19}, "seebeck_coefficient_at_that_power_factor_microvolt_per_K": {"300 K": -100}}, "gap_of_these_bands_eV": 1.28}, "structure": {"cell": {"a": 8.215, "b": 7.454, "c": 6.353, "beta": 129.07}, "sites": [["Cu", "2a", 0, 0, 0], ["Cu", "4b", 0.1694, 0.282, 0.5932], ["P", "2a", 0.6441, 0, 0.1264], ["O", "2a", 0.5835, 0, 0.31], ["Se", "2a", 0.9981, 0, 0.364], ["Se", "4b", 0.0346, 0.264, 0.8372]], "relaxed_in": "r²SCAN", "starting_structure": "a calculated one from the Open Quantum Materials Database"}, "ground_state": {"method": "r²SCAN", "program": "dft", "energy_above_hull_meV_per_atom": 122, "magnetic_order": "none"}, "notes_on_the_results": {"notes": ["The bands are r²SCAN's, corrected by a fit to HSE06's own levels at 40 k-points. Near the edges the fit misses a point that is left out of it by about 3 meV, on average.", "The bands have a gap of 1.28 eV, against a gap of 0.50 eV in r²SCAN with spin–orbit coupling.", "Within 0.3 eV of their bottom, the conduction bands have minima at Γ (one valley), at a point near k = (0.33, 0, 0.1) (2 valleys, in one spin–orbit branch, 0.21 eV higher) and at the zone-boundary point k = (1, 0, −0.5) (one valley, 0.24 eV higher). Here k is in the reciprocal axes of the conventional cell. Valleys with a barrier of under 15 meV between them count as one. Where the coupling parts the spins, a valley that is named for a point may lie beside it. Where two bands cross, the interpolation can make the crossing look like a valley.", "The sums count the calculated bands' states within 1.2 eV of the band edges, with BoltzTraP2's limit on the Fermi function's argument (fd._FD_XMAX) set to 60. For the second set, our script finds the mean squared velocity at each energy in bins of 0.005 meV, on up to eight randomly shifted k-meshes.", "BoltzTraP2 interpolated the bands from 369 k-points that symmetry leaves distinct, and misses further points near the edges by about 1 meV. As a check, the sums were repeated with those further points in the interpolation, with other random shifts. That changes the given tables of Seebeck coefficients and conductivities by 1% or less, with a coefficient's size taken as at least 86 μV/K and at most 500.", "The undoped values hang on the gap, and the coefficient above all on the assumption that electrons and holes have the same relaxation time. At 600 and 900 K they hold only for a perfect crystal, since a real one's defects can outnumber so few carriers. At 300 K so few carriers cross the gap that they aren't given.", "The highest power factor is sought among the dopings of 10¹⁷ to 10²¹ per cm³ that give the coefficient the carriers' own sign, and leave the Fermi level within 0.5 eV of the gap. At 300 K its coefficient is under 100 μV/K in size, so the carriers' own conduction of heat would leave a poor thermoelectric."]}, "run_times": {"this_property": ["r²SCAN+SOC single point with band energies, 7 runs (8 atoms, 120 k-points): from 19 s (bands at 10 k-points) to 37 s (bands at 124 k-points) on 16 vCPUs (AMD EPYC), summing to 3.1 min.", "Gaussian-process model of a hybrid's correction to the bands, 3 runs: 1 to 2 s each on 4 vCPUs (AMD EPYC), summing to 4 s.", "HSE06+SOC single point with band energies, 2 runs (8 atoms, 3×3×3 k-mesh, light settings): 79 s (bands at 12 k-points) and 89 s (bands at 18 k-points) on 16 vCPUs (AMD EPYC).", "BoltzTraP2, band interpolation and Boltzmann transport, 2 runs (8 atoms, 8 bands): 44 s (405 irreducible k-points) and 54 s (369 irreducible k-points) on 4 vCPUs (AMD EPYC).", "BoltzTraP2, band interpolation and search for valleys (8 atoms, 8 bands, 369 irreducible k-points): 15 s on 4 vCPUs (AMD EPYC).", "Together these used 1.7 vCPU-hours."]}}